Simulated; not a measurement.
{"formula": "AsPS4", "space_group": "P-1", "property": "electric field gradients and quadrupole couplings", "method": {"name": "r²SCAN+rVV10", "program": "dft", "known_error": "In our tests on 74 crystals, 83 quadrupole couplings of various elements lay typically 10% from the measured ones, and within 25% four times in five, though small ones can be far off."}, "notes": ["The gradients are for atoms at rest. Vzz is the tensor's principal value of largest size. A coupling is the size of eQVzz/h, for the isotope's tabulated quadrupole moment Q (Stone, IAEA, INDC(NDS)-0833, 2021). A site's number counts its element's sites in the structure's order.", "The remaining notes are on the crystal's structure and ground state.", "The gap in r²SCAN+rVV10 is typically 20 to 30% too narrow, by our tests."], "values": {"sites": {"As1": {"Vzz_1e21_V_per_m2": -12.8, "asymmetry": 0.07, "Vzz_axis": "at 48° to its shortest bond (to S)", "isotope": "75As", "quadrupole_coupling_size_MHz": 96.5, "highest_NQR_line_MHz": 48.3}, "As2": {"Vzz_1e21_V_per_m2": -13.0, "asymmetry": 0.05, "Vzz_axis": "at 47° to its shortest bond (to S)", "isotope": "75As", "quadrupole_coupling_size_MHz": 98.1, "highest_NQR_line_MHz": 49.1}, "As3": {"Vzz_1e21_V_per_m2": -13.0, "asymmetry": 0.06, "Vzz_axis": "at 48° to its shortest bond (to S)", "isotope": "75As", "quadrupole_coupling_size_MHz": 97.7, "highest_NQR_line_MHz": 48.9}, "As4": {"Vzz_1e21_V_per_m2": -12.9, "asymmetry": 0.08, "Vzz_axis": "at 48° to its shortest bond (to S)", "isotope": "75As", "quadrupole_coupling_size_MHz": 97.2, "highest_NQR_line_MHz": 48.6}, "As5": {"Vzz_1e21_V_per_m2": -13.2, "asymmetry": 0.07, "Vzz_axis": "at 48° to its shortest bond (to S)", "isotope": "75As", "quadrupole_coupling_size_MHz": 99.0, "highest_NQR_line_MHz": 49.6}, "As6": {"Vzz_1e21_V_per_m2": -12.9, "asymmetry": 0.07, "Vzz_axis": "at 48° to its shortest bond (to S)", "isotope": "75As", "quadrupole_coupling_size_MHz": 97.4, "highest_NQR_line_MHz": 48.7}, "P1": {"Vzz_1e21_V_per_m2": -2.51, "asymmetry": 0.2}, "P2": {"Vzz_1e21_V_per_m2": -2.55, "asymmetry": 0.18}, "P3": {"Vzz_1e21_V_per_m2": -2.56, "asymmetry": 0.2}, "P4": {"Vzz_1e21_V_per_m2": -2.51, "asymmetry": 0.2}, "P5": {"Vzz_1e21_V_per_m2": -2.54, "asymmetry": 0.18}, "P6": {"Vzz_1e21_V_per_m2": -2.58, "asymmetry": 0.19}, "S1": {"Vzz_1e21_V_per_m2": 16.5, "asymmetry": 0.2, "isotope": "33S", "quadrupole_coupling_size_MHz": 27.6, "highest_NQR_line_MHz": 13.9}, "S2": {"Vzz_1e21_V_per_m2": 16.6, "asymmetry": 0.18, "isotope": "33S", "quadrupole_coupling_size_MHz": 27.8, "highest_NQR_line_MHz": 14.0}, "S3": {"Vzz_1e21_V_per_m2": 16.6, "asymmetry": 0.19, "isotope": "33S", "quadrupole_coupling_size_MHz": 27.8, "highest_NQR_line_MHz": 14.0}, "S4": {"Vzz_1e21_V_per_m2": -19.4, "asymmetry": 0.56, "isotope": "33S", "quadrupole_coupling_size_MHz": 32.5, "highest_NQR_line_MHz": 17.1}, "S5": {"Vzz_1e21_V_per_m2": -18.0, "asymmetry": 0.67, "isotope": "33S", "quadrupole_coupling_size_MHz": 30.2, "highest_NQR_line_MHz": 16.2}, "S6": {"Vzz_1e21_V_per_m2": -19.5, "asymmetry": 0.55, "isotope": "33S", "quadrupole_coupling_size_MHz": 32.7, "highest_NQR_line_MHz": 17.2}, "S7": {"Vzz_1e21_V_per_m2": -18.1, "asymmetry": 0.66, "isotope": "33S", "quadrupole_coupling_size_MHz": 30.3, "highest_NQR_line_MHz": 16.2}, "S8": {"Vzz_1e21_V_per_m2": -19.4, "asymmetry": 0.55, "isotope": "33S", "quadrupole_coupling_size_MHz": 32.5, "highest_NQR_line_MHz": 17.1}, "S9": {"Vzz_1e21_V_per_m2": -18.1, "asymmetry": 0.65, "isotope": "33S", "quadrupole_coupling_size_MHz": 30.5, "highest_NQR_line_MHz": 16.3}, "S10": {"Vzz_1e21_V_per_m2": -19.7, "asymmetry": 0.55, "isotope": "33S", "quadrupole_coupling_size_MHz": 33.1, "highest_NQR_line_MHz": 17.4}, "S11": {"Vzz_1e21_V_per_m2": -19.7, "asymmetry": 0.55, "isotope": "33S", "quadrupole_coupling_size_MHz": 33.1, "highest_NQR_line_MHz": 17.4}, "S12": {"Vzz_1e21_V_per_m2": -19.7, "asymmetry": 0.56, "isotope": "33S", "quadrupole_coupling_size_MHz": 33.0, "highest_NQR_line_MHz": 17.3}, "S13": {"Vzz_1e21_V_per_m2": -19.7, "asymmetry": 0.56, "isotope": "33S", "quadrupole_coupling_size_MHz": 33.0, "highest_NQR_line_MHz": 17.4}, "S14": {"Vzz_1e21_V_per_m2": -19.7, "asymmetry": 0.56, "isotope": "33S", "quadrupole_coupling_size_MHz": 33.0, "highest_NQR_line_MHz": 17.4}, "S15": {"Vzz_1e21_V_per_m2": -19.7, "asymmetry": 0.56, "isotope": "33S", "quadrupole_coupling_size_MHz": 33.0, "highest_NQR_line_MHz": 17.4}, "S16": {"Vzz_1e21_V_per_m2": -18.0, "asymmetry": 0.67, "isotope": "33S", "quadrupole_coupling_size_MHz": 30.2, "highest_NQR_line_MHz": 16.2}, "S17": {"Vzz_1e21_V_per_m2": -19.4, "asymmetry": 0.56, "isotope": "33S", "quadrupole_coupling_size_MHz": 32.6, "highest_NQR_line_MHz": 17.1}, "S18": {"Vzz_1e21_V_per_m2": -18.0, "asymmetry": 0.66, "isotope": "33S", "quadrupole_coupling_size_MHz": 30.3, "highest_NQR_line_MHz": 16.2}, "S19": {"Vzz_1e21_V_per_m2": -19.5, "asymmetry": 0.54, "isotope": "33S", "quadrupole_coupling_size_MHz": 32.7, "highest_NQR_line_MHz": 17.1}, "S20": {"Vzz_1e21_V_per_m2": -18.1, "asymmetry": 0.66, "isotope": "33S", "quadrupole_coupling_size_MHz": 30.3, "highest_NQR_line_MHz": 16.2}, "S21": {"Vzz_1e21_V_per_m2": -19.4, "asymmetry": 0.54, "isotope": "33S", "quadrupole_coupling_size_MHz": 32.6, "highest_NQR_line_MHz": 17.1}, "S22": {"Vzz_1e21_V_per_m2": 16.5, "asymmetry": 0.19, "isotope": "33S", "quadrupole_coupling_size_MHz": 27.7, "highest_NQR_line_MHz": 13.9}, "S23": {"Vzz_1e21_V_per_m2": 16.6, "asymmetry": 0.18, "isotope": "33S", "quadrupole_coupling_size_MHz": 27.8, "highest_NQR_line_MHz": 14.0}, "S24": {"Vzz_1e21_V_per_m2": 16.6, "asymmetry": 0.19, "isotope": "33S", "quadrupole_coupling_size_MHz": 27.8, "highest_NQR_line_MHz": 14.0}}}, "structure": {"cell": {"a": 6.084, "b": 12.941, "c": 22.266, "alpha": 89.9, "beta": 89.97, "gamma": 88.67}, "sites": [["As", "2i", 0.13, 0.0205, 0.1805], ["As", "2i", 0.1463, 0.7188, 0.4206], ["As", "2i", 0.157, 0.5116, 0.1493], ["As", "2i", 0.3433, 0.5195, 0.6802], ["As", "2i", 0.3566, 0.219, 0.9207], ["As", "2i", 0.3663, 0.0113, 0.6494], ["P", "2i", 0.1144, 0.0599, 0.3227], ["P", "2i", 0.1329, 0.7043, 0.0578], ["P", "2i", 0.1424, 0.4865, 0.3691], ["P", "2i", 0.3556, 0.5585, 0.8226], ["P", "2i", 0.3725, 0.2044, 0.5583], ["P", "2i", 0.384, 0.9869, 0.869], ["S", "2i", 0.0435, 0.9165, 0.3], ["S", "2i", 0.0529, 0.7424, 0.1412], ["S", "2i", 0.059, 0.5919, 0.3081], ["S", "2i", 0.1352, 0.5929, 0.6038], ["S", "2i", 0.1432, 0.5781, 0.894], ["S", "2i", 0.1476, 0.2944, 0.9962], ["S", "2i", 0.1567, 0.3009, 0.5125], ["S", "2i", 0.1696, 0.8605, 0.6495], ["S", "2i", 0.1791, 0.8696, 0.8443], ["S", "2i", 0.2075, 0.6348, 0.7504], ["S", "2i", 0.2541, 0.1366, 0.2504], ["S", "2i", 0.2339, 0.0564, 0.943], ["S", "2i", 0.2347, 0.0589, 0.5562], ["S", "2i", 0.2853, 0.5564, 0.443], ["S", "2i", 0.2847, 0.5587, 0.0561], ["S", "2i", 0.3248, 0.0791, 0.394], ["S", "2i", 0.331, 0.0922, 0.1035], ["S", "2i", 0.3401, 0.7997, 0.0114], ["S", "2i", 0.3485, 0.7939, 0.4962], ["S", "2i", 0.3595, 0.3696, 0.3444], ["S", "2i", 0.3697, 0.361, 0.1496], ["S", "2i", 0.4411, 0.4152, 0.7999], ["S", "2i", 0.4489, 0.2416, 0.6419], ["S", "2i", 0.4568, 0.0918, 0.8077]], "relaxed_in": "r²SCAN+rVV10", "starting_structure": "a guess, made by putting other elements into another crystal's structure, and relaxing or resizing it with learned potentials"}, "ground_state": {"method": "r²SCAN+rVV10", "program": "dft", "energy_above_hull_meV_per_atom": 0, "magnetic_order": "none"}, "notes_on_the_results": {"notes": ["By Löwdin's projections, As2's p orbital along the axis of Vzz holds 0.99 electrons, and the two across it 0.80 each on average; As3's p orbital along the axis of Vzz holds 0.99 electrons, and the two across it 0.80 each on average; As5's p orbital along the axis of Vzz holds 0.99 electrons, and the two across it 0.80 each on average. These counts move charge from anions to cations, so they compare only between sites with like neighbours, and to about 0.03 electron. In our tests an imbalance of under 0.2 electron followed the gradient poorly."]}, "run_times": {"this_property": ["r²SCAN+rVV10 single point with electric field gradients (72 atoms, 24 k-points): 86 s on 16 vCPUs (AMD EPYC).", "r²SCAN+rVV10 single point (72 atoms, 24 k-points): 2.1 min on 16 vCPUs (AMD EPYC).", "Together these used 56 vCPU-minutes."]}}